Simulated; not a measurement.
{"formula": "MgIr6Al5", "space_group": "Immm", "property": "Bader charges", "method": {"name": "r²SCAN, with Bader's analysis of the density", "program": "our DFT code", "known_error": "In our tests on over 100 crystals, our DFT code's and VASP's mean charges of an element differed by 0.01 e in the median, and by about 0.3 e at most, in perchlorates, where our DFT code's match a calculation with all the electrons."}, "notes": ["A Bader charge is not an oxidation state: in a salt it's usually smaller, and in an alloy it also counts how the atoms share the space.", "Our own script averages the atoms' charges, and gives any maximum of the density on a bond between two like atoms of a non-metal or metalloid to those atoms.", "Electrons between the atoms, as in an electride, count as an atom's unless the density has a maximum there.", "The values leave out spin–orbit coupling."], "structure": {"cell": {"a": 4.247, "b": 6.004, "c": 12.734}, "sites": [["Mg", "2a", 0, 0, 0], ["Ir", "4h", 0, 0.2431, 0.5], ["Ir", "8l", 0, 0.2535, 0.1693], ["Al", "2d", 0.5, 0, 0.5], ["Al", "4i", 0, 0, 0.3329], ["Al", "4j", 0.5, 0, 0.1641]], "relaxed_in": "r²SCAN", "starting_structure": "a calculated one from the Alexandria database"}, "values": {"mean_charges_e": {"Mg": 1.63, "Ir": -2.16, "Al": 2.27}, "mean_basin_volumes_Å3": {"Mg": 4.5, "Ir": 22.8, "Al": 4.2}}, "ground_state": {"method": "r²SCAN", "program": "our DFT code", "energy_above_hull_meV_per_atom": 0, "magnetic_order": "none"}, "run_times": {"this_property": ["Our DFT code, r²SCAN single point with Bader charges (12 atoms, 540 k-points): 33 s on 4 vCPUs (AMD EPYC)."]}}